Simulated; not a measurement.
{"formula": "Li4Nd3Ge4", "space_group": "Immm", "property": "surface energy and work function", "of": {"face": "(0 0 1)", "terminations": ["2 Li, with Ge at 0.61 Å beneath it as cut", "Nd, with NdGe2 at 1.94 Å beneath it as cut"]}, "method": {"name": "r²SCAN on a slab", "program": "our DFT code", "known_error": "In our r²SCAN tests, work functions were 0.2 eV too low on average and up to 0.7 (37 faces of 16 crystals), and five elements' mean surface energies within 21% of measurement; compounds' are untested."}, "notes": ["The surface stress is rough: in our test on one face of a metal, it went from 0.8 to 1.9 N/m with the mesh and the thickness.", "The cut breaks 19.8 Li–Nd (3.12 to 3.18 Å), 16.5 Nd–Ge (3.14 to 3.62 Å) and 6.6 Li–Ge (2.67 Å) bonds per nm², for the two new faces together.", "The slab's two sides differ, so its energy and stress are their means, and any pair of numbers is in the order of the terminations.", "The slab is bare and stoichiometric. A learned potential (PET-OMat) chose its cut and starting positions, from which r²SCAN relaxed it, with its middle held. A reconstruction may have been missed, and no other thickness was tried.", "The remaining notes are on the crystal's structure and ground state.", "Nd is calculated as trivalent, with its 4f electrons held in the core, so their moment and levels are left out. Its PAW file is pslibrary's, regenerated with an added f projector that was set by agreement with VASP."], "structure": {"cell": {"a": 4.426, "b": 6.837, "c": 14.737}, "sites": [["Li", "8l", 0, 0.3097, 0.3285], ["Nd", "2a", 0, 0, 0], ["Nd", "4j", 0.5, 0, 0.3684], ["Ge", "4h", 0, 0.1839, 0.5], ["Ge", "4i", 0, 0, 0.2132]], "relaxed_in": "r²SCAN", "starting_structure": "a measured one from the Crystallography Open Database", "slab": {"atoms": 22, "thickness_A": 14.7, "surface_cell": {"a": 4.43, "b": 6.84, "gamma": 90.0}}}, "values": {"mean_surface_energy_J_per_m2": 1.2, "work_function_eV": [3.29, 2.08], "mean_tensile_surface_stress_averaged_over_directions_N_per_m": 0.4, "outer_atoms_move_out_from_slab_middle_A": [{"Li": 0.05}, {"Nd": -0.32}]}, "ground_state": {"method": "r²SCAN", "program": "our DFT code", "energy_above_hull_meV_per_atom": 0, "magnetic_order_without_4f_moments": "none"}, "notes_on_the_results": {"notes": ["Another cut of this face gives 1.13 J/m², as the mean of its two sides."]}, "run_times": {"this_property": ["The learned potential PET-OMat, first guess at the structure, which DFT may not use (11 atoms): 10 s on 4 vCPUs (AMD EPYC).", "The learned potential PET-OMat, screening and relaxations of candidate slabs, 3 runs (at most 112 atoms): from 74 s (1 face) to 5.4 min (13 faces) on 16 vCPUs (AMD EPYC), summing to 8.3 min.", "Our DFT code, r²SCAN relaxation in a fixed cell, 4 runs (cell with vacuum): from 37 s (22 atoms, 45 k-points, 4 steps) to 71 s (44 atoms, 30 k-points, 5 steps) on 16 vCPUs (AMD EPYC), summing to 3.3 min.", "Our DFT code, r²SCAN single point, 8 runs: from 30 s (11 atoms, 960 k-points) to 67 s (44 atoms, 56 k-points, cell with vacuum) on 16 vCPUs, summing to 5.8 min.", "Together these used 4.7 vCPU-hours.", "These runs were for 4 cuts of its faces together."]}}